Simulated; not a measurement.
{"formula": "Ba3Ta4O12", "space_group": "Im-3m", "property": "pair of antisites", "of": {"defect": "Ba and Ta on each other's sites", "ends_as": "another defect, in which an exchanged atom lies far from the site that it was given", "charge": 0}, "method": {"name": "r²SCAN supercell, relaxed in a fixed cell", "program": "dft", "known_error": "It wasn't checked against measurement; in our tests larger cells changed it by up to 0.52 eV, and may change it by more where the two atoms aren't neighbours or leave their sites."}, "notes": ["Two nearby atoms of unlike elements, from among Ba and Ta, were exchanged in a supercell of 76 atoms that repeats every 11.4 Å, and all atoms were relaxed in the fixed cell.", "The values leave out spin–orbit coupling."], "caution": "Some of these results are doubtful; see the notes after them.", "structure": {"cell": {"a": 8.09}, "sites": [["Ba", "6b", 0, 0.5, 0.5], ["Ta", "8c", 0.25, 0.25, 0.25], ["O", "24h", 0, 0.2538, 0.2538]], "relaxed_in": "r²SCAN", "starting_structure": "a calculated one from the Alexandria database"}, "values": {"energy_to_exchange_two_nearby_atoms_eV": 6.88}, "ground_state": {"method": "r²SCAN", "program": "dft", "energy_above_hull_meV_per_atom": 26, "magnetic_order": "none"}, "notes_on_the_results": {"notes": ["The pair is Ba–Ta (3.50 Å), whose exchange takes 6.88 eV.", "The exchanged Ta ends 1.6 Å and the exchanged Ba ends 1.2 Å from the site that it was given, so the energy is that of what the swap turns into, and not of a plain pair of antisites. The distances that shorten by 0.4 Å or more, to under 3.6 Å, are 1 O–Ta from 2.86 to 1.73 Å, 1 Ba–Ta from 4.05 to 3.28 Å, 4 Ta–Ta from 3.50 to 2.98 Å, 4 O–Ta from 2.86 to 2.11 Å, 1 Ba–O from 4.55 to 3.35 Å, 1 Ba–O from 4.55 to 3.55 Å and 10 more, which may include new bonds. In all, 1 Ta, 1 Ba and 1 O move by 1.2 to 2.8 Å.", "One Ba lies 6.7 Å away, about as far as the supercell reaches, yet its bond to one O, which is 4.5 Å from the defect, goes from 2.86 to 3.07 Å. So the distortion may be that of the defect and its copies together, and a lone one's may differ. A learned potential (PET-OMat) gave DFT its first guess. It also pushed the atoms around this pair to look for other minima, and the lowest that it reached in that way led DFT to the form that counts."]}, "run_times": {"this_property": ["The learned potential PET-OMat, relaxations of a supercell with an antisite pair (76 atoms, 1 defect position): 74 s on 16 vCPUs (AMD EPYC).", "r²SCAN relaxation in a fixed cell, 2 runs (76 atoms, 16 k-points, 6 steps): 50 to 61 s each on 16 vCPUs (AMD EPYC).", "r²SCAN single point, 3 runs (76 atoms): from 1.8 min (16 k-points, spin-polarised) to 2.7 min (5×5×5 k-mesh) on 16 vCPUs (AMD EPYC), summing to 6.4 min.", "r²SCAN single point, 2 runs (19 atoms): 7 s (4×4×4 k-mesh) and 12 s (500 k-points) on 4 vCPUs.", "Together these used 2.6 vCPU-hours.", "Its runs, timed or not, include those on the perfect crystal."]}}